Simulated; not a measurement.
{"formula": "MnP4", "space_group": "Cc", "property": "point defect", "of": {"defect": "Ge on P's site", "site": ["P", "4a", 0.0303, 0.4183, 0.7624]}, "method": {"name": "r²SCAN supercell at one k-point, searched from several starting structures in PBEsol, corrected for its size, and set against HSE06's band edges", "program": "VASP 6.6.1, with our DFT code for the band edges and the permittivity, and pydefect 0.10.1 for the correction", "known_error": "Twenty-four acceptors' levels were 0.26 eV from measured ones on average, and mostly too deep; formation energies were 0.5 eV off for Schottky and Frenkel pairs, nearly all in halides, and a like calculation of neutral oxygen vacancies was 0.8 eV off."}, "notes": ["Only the nearest neighbours are listed, so longer bonds may be left out."], "caution": "Some of these results are doubtful; see the notes after them.", "values": {"host_band_gap_eV": 1.72, "stable_charges": [0, -1], "further_charges_may_be_stable": true, "transition_levels": [{"charges": "0/-1", "above_valence_band_eV": null, "below_conduction_band_eV": null}], "formation_energy_with_fermi_level_at_valence_band_top_eV": {"0": 1.48, "-1": 1.54}, "formation_energy_with_fermi_level_in_mid_gap_eV": 0.68, "growth_for_these_energies": {"favours_the_defect": "most", "chemical_potentials_from_elements_at_0_K_eV": {"Ge": 0.0, "P": -0.2}, "in_equilibrium_with": ["elemental Ge", "solid MnP from the Materials Project"]}, "unpaired_electrons": {"0": 1, "-1": 0}}, "structure": {"cell": {"a": 5.096, "b": 10.503, "c": 10.859, "beta": 93.82}, "sites": [["Mn", "4a", 0, 0.1, 0], ["Mn", "4a", 0.2184, 0.2278, 0.2217], ["P", "4a", 0.0186, 0.1156, 0.7875], ["P", "4a", 0.0303, 0.4183, 0.7624], ["P", "4a", 0.1873, 0.4498, 0.9573], ["P", "4a", 0.1951, 0.2467, 0.4405], ["P", "4a", 0.2885, 0.0555, 0.5215], ["P", "4a", 0.3033, 0.2533, 0.021], ["P", "4a", 0.4135, 0.1199, 0.7113], ["P", "4a", 0.425, 0.4276, 0.6966]], "relaxed_in": "r²SCAN", "starting_structure": "a calculated one from the Materials Project"}, "ground_state": {"method": "r²SCAN", "program": "our DFT code", "energy_above_hull_meV_per_atom": 0, "magnetic_order": "none"}, "notes_on_the_results": {"notes": ["Charges from +1 to −1 were calculated, in a supercell of 80 atoms whose images lie 10.2 Å apart. There, at one mean-value k-point, away from Γ, VASP relaxed eleven defect structures with PBEsol, and then, with r²SCAN, the best at each charge that the defect held. A relaxation stops, often at its first step in the second functional, once it is predicted to gain under 4 meV more in the first or 8 meV in the second, and that gain is counted. One that runs out of steps may have up to 50 meV left. The size correction (after Kumagai and Oba) uses a static permittivity of 20 to 23 by axis. Of three sites it is on the one that is lowest at a charge of −1, by 0.01 and 0.18 eV in PBEsol. Its other charges were started only there, and on another site its levels may differ. Of the eight sites that P has, only three were calculated.", "Aligned by the mean electrostatic potential, HSE06's valence-band top lies 0.72 eV below r²SCAN's, and its conduction-band bottom 0.25 eV above r²SCAN's, whose gap is 0.75 eV with the supercell's settings. Unless it is said below, a deep level stays put while those edges move, so its depth changes by that edge's shift.", "At a charge of 0 the hole has a wide orbital made of the band's own states, so that hole's energy is counted from the valence-band top, and moves with it from r²SCAN to HSE06. It isn't clear whether one of its orbitals shifts with a band edge from r²SCAN to HSE06, which leaves its donor level (between 0.99 and 1.72 eV below the conduction-band bottom) and its acceptor level (between 0.06 and 0.73 eV above the valence-band top) unsettled.", "At a charge of −1, it has 3 P at 2.25 to 2.33 Å and 1 Mn at 2.28 Å, where P had 3 P at 2.18 to 2.26 Å and 1 Mn at 2.23 Å. At a charge of 0, with one unpaired electron and 55% of the atoms' spin on four Mn, it has 3 P at 2.26 to 2.33 Å and 1 Mn at 2.29 Å, where P had 3 P at 2.18 to 2.26 Å and 1 Mn at 2.23 Å.", "These numbers aren't settled, and are only for information. With the Fermi level at the valence-band top, the formation energy came out at 1.50 eV at a charge of +1. Counted from the valence-band top, the runs put the level (0/−1) at 0.06 eV.", "With the Fermi level less than 0.18 eV below the conduction-band bottom its energy is below zero, so it would form until it had pushed the Fermi level back.", "Another form of this crystal is 1 meV per atom lower, so this one may be unstable to a distortion that this supercell can't hold.", "The remaining notes are on the crystal's structure and ground state.", "At its size, the gap in r²SCAN is typically 20 to 40% too narrow, by our tests, and can be under half the real one."]}, "run_times": {"this_property": ["Our DFT code, r²SCAN single point (20 atoms, 40 k-points): 15 s on 4 vCPUs (Intel Xeon 6975P-C).", "Our DFT code, HSE06 single point with band energies (20 atoms, 75 k-points, bands at 4 k-points): 14 min on 16 vCPUs (Intel Xeon).", "Our DFT code, r²SCAN single point with band energies (20 atoms, 75 k-points, bands at 4 k-points): 18 s on 4 vCPUs (Intel Xeon 6975P-C).", "Our DFT code, r²SCAN DFPT Γ-point phonons, permittivity and Born charges with their ground state (20 atoms, 144 k-points, further k-points of its own for the field's response): 8 s on one H100 GPU.", "pydefect, finite-size charge corrections, 11 runs: 2 to 5 s each on 4 vCPUs (AMD EPYC), summing to 30 s.", "Its runs, timed or not, include those on the perfect crystal, and any on an element, but not those behind its hull of competing phases."]}}